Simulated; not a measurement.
{"formula": "Ti6WFe5", "space_group": "Immm", "property": "Bader charges", "method": {"name": "r²SCAN, with Bader's analysis of the density", "program": "our DFT code", "known_error": "In our tests on over 100 crystals, our DFT code's and VASP's mean charges of an element differed by 0.01 e in the median, and by about 0.3 e at most, in perchlorates, where our DFT code's match a calculation with all the electrons."}, "notes": ["Sites are numbered by element in the order of the structure's list, and are given only where an element's atoms differ by 0.05 e or more.", "A Bader charge is not an oxidation state: in a salt it's usually smaller, and in an alloy it also counts how the atoms share the space.", "Our own script averages the atoms' charges, and gives any maximum of the density on a bond between two like atoms of a non-metal or metalloid to those atoms.", "Electrons between the atoms, as in an electride, count as an atom's unless the density has a maximum there.", "The values leave out spin–orbit coupling.", "The remaining notes are on the crystal's structure and ground state.", "r²SCAN puts the magnetic metals Cr, Fe and Co too low in energy beside many of their compounds, so one that has been made can seem unstable, most of all where that element is among its competing phases.", "r²SCAN can give a metal moments that are too large, or that the real one lacks, and can choose the wrong order."], "structure": {"cell": {"a": 4.303, "b": 6.088, "c": 12.752}, "sites": [["Ti", "4g", 0, 0.2573, 0], ["Ti", "8l", 0, 0.2458, 0.3306], ["W", "2b", 0, 0.5, 0.5], ["Fe", "2c", 0.5, 0.5, 0], ["Fe", "4i", 0, 0, 0.1656], ["Fe", "4j", 0.5, 0, 0.3317]], "relaxed_in": "r²SCAN", "starting_structure": "a guess, made by putting other elements into a known structure and scaling its cell"}, "values": {"mean_charges_e": {"Ti": 1.19, "W": -1.43, "Fe": -1.14}, "charges_of_unlike_sites_e": {"Fe1": -1.09, "Fe2": -1.06, "Fe3": -1.24}, "mean_basin_volumes_Å3": {"Ti": 10.2, "W": 21.8, "Fe": 16.8}}, "ground_state": {"method": "r²SCAN", "program": "our DFT code", "energy_above_hull_meV_per_atom": 78, "magnetic_order": "ferrimagnetic"}, "run_times": {"this_property": ["Our DFT code, r²SCAN single point with Bader charges (12 atoms, 540 k-points, spin-polarised): 52 s on 16 vCPUs (AMD EPYC)."]}}